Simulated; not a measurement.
{"material": "amorphous SiO₂/largely crystalline HfO₂ with an oxide layer of 75% Te and 25% Zr", "family": "dipole layers between amorphous silica and largely crystalline hafnia", "design": {"dopant": "Te", "codopant": "Zr", "share": 25}, "added_cations_1e14_per_cm2": {"Te": 5.44, "Zr": 1.81}, "method": "Learned potentials made this structure. NEP89 quenched the two films, and PET-MAD relaxed them, and then, with every mass set to 25 u, melted the middle of the stack at 5000 K, held it at 3200 K for 4.5 ps, cooled it to 1400 K in 9 ps and then to 100 K, and relaxed it. r²SCAN at 500 eV (PAW, Γ point, dipole correction) then relaxed it for up to 12 steps, towards 0.12 eV/Å. Atoms tagged 0 stayed where the potentials put them, and those tagged 2 moved as one body. The undoped stacks' and crystalline oxides' values were calculated beforehand in the DFT code, with the same PAW files. A threshold shift is the vacuum step of a blank, which is the same stack with a layer of HfO₂, less this stack's.", "check_against_measurements": "This method missed its check: for six elements, differences between mean shifts were 0.32 V off, where 0.25 was allowed and predicting no change gives 0.44. That supports a large change's direction, and not its size. The other quantities are unchecked. No measured shift was compared for Te. No measured shift was compared for Zr.", "limits": "There is no silicon channel, gate metal or fixed charge, and the layer was put at the interface by hand. The potentials have no explicit long-range electrostatics. PET-MAD's energies favour large dipoles more than r²SCAN's do, so it probably exaggerates differences between layers. The slab's free faces can set its gap. The melt's height is fixed by an assumed volume for each oxide, which the added thickness mostly repeats.", "note": "This is one small glass. Its step scatters from glass to glass by 0.6 to 1.2 V, depending on the layer, so only the mean of many is a prediction. A state's shares are as the DFT code divides it among the atoms, and another division would give other shares.", "zero_of_the_shifts": "The blank only adds HfO₂ to HfO₂, which should shift nothing, yet its vacuum step lies 0.26 ± 0.05 V from that of the stack with no layer, for an unknown cause. So the zero of these shifts is unsure by about that much, and those from the blank were mostly more negative than the measured ones.", "threshold_shift_of_all_cells_V": {"mean": -0.697, "standard_error": 0.067, "cells": 126, "mean_from_the_stack_with_no_layer": -0.439}, "r2SCAN": {"vacuum_step_hafnia_less_silica_eV": -2.067, "slab_gap_eV": 3.32, "highest_filled_state_shares": {"O": 0.71, "Si": 0.02, "Hf": 0.01, "Te": 0.26, "Zr": 0.0}, "lowest_empty_state_shares": {"O": 0.42, "Si": 0.01, "Hf": 0.02, "Te": 0.51, "Zr": 0.03}, "threshold_shift_V": 0.518, "largest_force_left_eV_per_angstrom": 0.082, "dopants": {"Te": {"effective_coordination_number": 3.5, "oxygen_bond_angstrom": 1.925, "share_of_its_oxygens_on_Si": 0.42, "share_of_its_oxygens_on_Hf": 0.26}, "Zr": {"effective_coordination_number": 5.17, "oxygen_bond_angstrom": 2.045, "share_of_its_oxygens_on_Si": 0.18, "share_of_its_oxygens_on_Hf": 0.55}}, "Si_O_Si_bridges": 42, "oxygens_on_one_Si": 12, "O_O_bonds": 0}, "structure_from_the_learned_potentials": {"cell_angstrom": [10.5, 10.5, 30.0], "elements": "O O Si O O O O O O O Si O O O Si Si O O Si Si O O Si Si O O Si O Si Si O Si Si Si Si Si O Si Si O Si O Si O O O O O Si O O O O O O Si O O O O O O O Si O O Si O O O O O Hf O O Hf O O O O O Hf Hf Hf O Hf O O O O Hf O O O Hf O O Hf Hf O O O O O O O Hf O O O Hf Hf Hf O O O O O O O O Hf O O O Hf Hf Hf O Hf O Hf O O Hf O O O O Hf Hf Hf O O O O O O O O O Te O O Te O O O O O Te O Zr O Te Te Te Zr", "tags": "010111010010110100001001011111000111000000000101000011110111110111111000211212212211112222212211112211211212211121122121221121121222211211221221111111111111111111111111", "positions_angstrom": [[8.918, 8.432, 8.445], [4.258, 7.022, 14.858], [9.775, 1.052, 7.211], [8.007, 10.139, 10.216], [10.302, 8.645, 10.489], [5.006, 2.549, 13.379], [4.837, 8.443, 8.043], [8.44, 6.789, 13.596], [6.283, 1.078, 8.659], [0.777, 1.049, 6.624], [7.438, 7.487, 12.524], [5.702, 6.305, 5.615], [0.582, 0.454, 11.223], [4.989, 6.744, 10.047], [7.134, 6.383, 6.487], [5.196, 7.354, 16.135], [3.78, 4.45, 5.36], [2.109, 9.531, 5.499], [1.842, 8.138, 6.341], [5.511, 2.351, 8.013], [7.036, 1.049, 14.913], [2.535, 3.349, 7.314], [4.111, 5.93, 6.01], [7.86, 3.839, 10.473], [6.579, 3.515, 7.791], [4.801, 8.791, 16.749], [0.457, 1.495, 10.017], [3.893, 5.337, 11.801], [0.406, 9.438, 11.756], [8.763, 8.697, 10.017], [4.159, 5.885, 7.634], [8.142, 3.76, 7.513], [2.794, 3.078, 8.883], [4.228, 10.058, 11.403], [2.578, 4.496, 11.333], [10.34, 3.841, 12.037], [8.94, 2.442, 6.912], [2.239, 0.499, 6.197], [9.228, 8.556, 6.855], [8.087, 7.658, 6.085], [5.133, 6.892, 8.478], [8.111, 5.044, 6.488], [3.501, 2.99, 6.049], [4.367, 2.756, 9.082], [4.866, 2.257, 6.539], [0.007, 2.832, 10.782], [2.849, 6.98, 5.692], [6.415, 4.605, 10.667], [3.508, 9.333, 8.373], [3.264, 0.193, 7.479], [6.653, 6.576, 8.029], [2.259, 8.384, 7.91], [7.068, 8.993, 13.069], [1.116, 4.918, 11.954], [2.889, 3.001, 11.797], [3.516, 2.063, 12.944], [0.204, 7.961, 6.397], [2.449, 4.427, 9.718], [7.517, 2.23, 10.644], [6.125, 6.538, 12.434], [7.975, 7.628, 10.975], [3.382, 0.633, 12.235], [8.663, 4.085, 9.024], [6.876, 0.8, 10.159], [3.557, 9.687, 9.956], [8.837, 4.398, 11.67], [5.39, 5.738, 11.25], [1.877, 1.829, 9.328], [6.904, 5.429, 19.229], [9.102, 10.183, 6.602], [2.8, 1.732, 5.266], [9.939, 0.973, 8.831], [10.371, 7.972, 24.307], [5.055, 10.434, 20.98], [8.38, 7.974, 20.307], [6.871, 2.724, 24.309], [1.583, 2.442, 20.846], [1.624, 4.018, 24.681], [3.371, 1.249, 22.92], [5.391, 8.007, 20.105], [10.37, 9.224, 22.723], [3.371, 2.723, 24.307], [1.58, 1.088, 19.132], [4.923, 6.196, 19.291], [8.605, 2.624, 20.805], [8.636, 1.238, 19.226], [8.621, 1.579, 24.733], [3.371, 6.5, 22.921], [6.872, 6.499, 22.921], [8.62, 9.268, 24.681], [8.622, 5.387, 23.208], [5.096, 5.143, 21.086], [10.372, 6.502, 22.918], [1.62, 1.577, 24.732], [8.81, 6.288, 19.249], [5.03, 6.27, 17.323], [2.526, 9.184, 14.989], [10.229, 9.087, 20.612], [3.371, 7.973, 24.308], [5.121, 1.577, 24.733], [10.334, 4.934, 19.029], [4.921, 1.131, 17.226], [10.371, 1.25, 22.921], [8.531, 9.369, 15.291], [3.37, 4.81, 19.077], [5.122, 6.827, 24.733], [3.489, 9.123, 20.477], [6.87, 9.223, 22.725], [10.37, 3.974, 22.727], [8.645, 10.438, 21.063], [6.86, 9.229, 20.625], [3.489, 10.246, 16.541], [6.872, 7.972, 24.308], [1.6, 5.021, 21.06], [8.692, 5.156, 21.075], [5.117, 4.018, 24.682], [8.618, 4.019, 24.683], [0.783, 4.101, 16.227], [6.871, 1.25, 22.921], [3.059, 7.292, 19.868], [8.624, 6.827, 24.733], [5.121, 0.137, 23.208], [3.376, 2.066, 19.195], [1.64, 10.083, 20.939], [3.371, 3.973, 22.723], [3.358, 3.534, 20.654], [6.924, 3.856, 20.583], [1.62, 0.138, 23.206], [10.311, 6.69, 15.23], [5.121, 5.388, 23.209], [5.12, 9.267, 24.682], [8.62, 0.138, 23.208], [6.871, 3.972, 22.725], [0.226, 7.407, 19.706], [5.321, 1.315, 19.172], [1.619, 9.268, 24.679], [8.69, 6.809, 17.327], [1.802, 8.861, 12.215], [3.371, 9.222, 22.724], [10.371, 2.723, 24.309], [10.389, 3.625, 20.619], [1.62, 5.388, 23.209], [1.62, 6.827, 24.733], [3.151, 10.03, 18.747], [10.322, 10.263, 19.054], [8.861, 0.913, 17.19], [5.677, 0.244, 11.097], [1.776, 6.533, 17.228], [10.264, 0.703, 14.916], [10.397, 3.212, 13.532], [10.408, 2.291, 19.007], [8.29, 10.36, 13.637], [4.384, 8.783, 12.447], [6.74, 7.302, 15.574], [2.997, 7.994, 13.572], [1.633, 0.989, 16.962], [6.922, 10.448, 19.089], [2.51, 2.322, 14.216], [5.235, 2.66, 20.773], [4.294, 0.6, 14.9], [9.932, 10.088, 16.439], [6.954, 2.52, 18.913], [1.632, 6.01, 19.199], [9.812, 9.318, 12.944], [8.309, 6.201, 15.486], [5.494, 2.004, 15.278], [1.412, 5.768, 15.581], [0.846, 2.379, 15.129]]}, "structure_after_r2SCAN": {"cell_angstrom": [10.5, 10.5, 30.0], "elements": "O O Si O O O O O O O Si O O O Si Si O O Si Si O O Si Si O O Si O Si Si O Si Si Si Si Si O Si Si O Si O Si O O O O O Si O O O O O O Si O O O O O O O Si O O Si O O O O O Hf O O Hf O O O O O Hf Hf Hf O Hf O O O O Hf O O O Hf O O Hf Hf O O O O O O O Hf O O O Hf Hf Hf O O O O O O O O Hf O O O Hf Hf Hf O Hf O Hf O O Hf O O O O Hf Hf Hf O O O O O O O O O Te O O Te O O O O O Te O Zr O Te Te Te Zr", "tags": "010111010010110100001001011111000111000000000101000011110111110111111000211212212211112222212211112211211212211121122121221121121222211211221221111111111111111111111111", "positions_angstrom": [[8.918, 8.432, 8.445], [4.309, 7.024, 14.658], [9.775, 1.052, 7.211], [8.028, 10.143, 10.224], [10.343, 8.67, 10.424], [5.084, 2.626, 13.181], [4.837, 8.443, 8.043], [8.542, 6.787, 13.462], [6.283, 1.078, 8.659], [0.777, 1.049, 6.624], [7.471, 7.479, 12.452], [5.702, 6.305, 5.615], [0.526, 0.493, 11.24], [4.997, 6.746, 10.048], [7.134, 6.383, 6.487], [5.302, 7.352, 15.892], [3.78, 4.45, 5.36], [2.109, 9.531, 5.499], [1.842, 8.138, 6.341], [5.511, 2.351, 8.013], [7.258, 1.27, 14.594], [2.535, 3.349, 7.314], [4.111, 5.93, 6.01], [7.874, 3.834, 10.473], [6.579, 3.515, 7.791], [4.95, 8.799, 16.504], [0.457, 1.514, 10.006], [3.906, 5.339, 11.789], [0.447, 9.445, 11.696], [8.79, 8.708, 9.998], [4.159, 5.885, 7.634], [8.142, 3.76, 7.513], [2.794, 3.078, 8.883], [4.248, 10.083, 11.371], [2.572, 4.533, 11.301], [10.373, 3.863, 12.008], [8.94, 2.442, 6.912], [2.239, 0.499, 6.197], [9.228, 8.556, 6.855], [8.087, 7.658, 6.085], [5.133, 6.892, 8.478], [8.111, 5.044, 6.488], [3.501, 2.99, 6.049], [4.367, 2.756, 9.082], [4.866, 2.257, 6.539], [0.031, 2.88, 10.732], [2.849, 6.98, 5.692], [6.423, 4.591, 10.649], [3.508, 9.333, 8.373], [3.264, 0.193, 7.479], [6.653, 6.576, 8.029], [2.259, 8.384, 7.91], [7.106, 8.992, 12.976], [1.113, 4.984, 11.906], [2.834, 3.034, 11.783], [3.576, 2.106, 12.863], [0.204, 7.961, 6.397], [2.456, 4.445, 9.691], [7.543, 2.225, 10.64], [6.166, 6.522, 12.403], [8.01, 7.608, 10.914], [3.394, 0.673, 12.172], [8.663, 4.085, 9.024], [6.896, 0.807, 10.148], [3.568, 9.707, 9.94], [8.844, 4.38, 11.684], [5.405, 5.724, 11.232], [1.891, 1.82, 9.332], [7.067, 5.403, 18.96], [9.102, 10.183, 6.602], [2.8, 1.732, 5.266], [9.939, 0.973, 8.831], [10.545, 7.919, 24.023], [5.238, 10.4, 20.717], [8.548, 7.955, 20.011], [7.045, 2.671, 24.025], [1.749, 2.412, 20.593], [1.798, 3.964, 24.397], [3.545, 1.196, 22.636], [5.556, 7.985, 19.827], [10.543, 9.171, 22.439], [3.545, 2.67, 24.023], [1.752, 1.059, 18.896], [5.082, 6.174, 19.024], [8.775, 2.599, 20.541], [8.801, 1.22, 18.975], [8.795, 1.526, 24.449], [3.545, 6.447, 22.637], [7.046, 6.446, 22.637], [8.793, 9.214, 24.397], [8.795, 5.334, 22.924], [5.26, 5.108, 20.809], [10.546, 6.448, 22.633], [1.794, 1.524, 24.447], [8.975, 6.264, 18.975], [5.154, 6.263, 17.074], [2.64, 9.248, 14.814], [10.398, 9.045, 20.326], [3.545, 7.92, 24.024], [5.294, 1.524, 24.449], [10.493, 4.914, 18.747], [5.097, 1.181, 16.971], [10.544, 1.197, 22.637], [8.518, 9.428, 15.132], [3.533, 4.788, 18.796], [5.296, 6.774, 24.449], [3.672, 9.083, 20.202], [7.044, 9.17, 22.441], [10.544, 3.921, 22.443], [8.812, 10.404, 20.788], [7.029, 9.202, 20.34], [3.68, 10.28, 16.285], [7.046, 7.919, 24.024], [1.769, 4.994, 20.769], [8.862, 5.128, 20.794], [5.291, 3.965, 24.398], [8.791, 3.966, 24.399], [0.926, 4.022, 16.151], [7.045, 1.197, 22.637], [3.219, 7.27, 19.577], [8.797, 6.774, 24.449], [5.295, 0.084, 22.924], [3.533, 2.057, 18.934], [1.815, 10.046, 20.66], [3.545, 3.92, 22.439], [3.518, 3.517, 20.37], [7.086, 3.822, 20.296], [1.794, 0.084, 22.922], [10.392, 6.481, 15.035], [5.295, 5.334, 22.925], [5.294, 9.214, 24.397], [8.793, 0.085, 22.924], [7.044, 3.919, 22.441], [0.39, 7.372, 19.421], [5.479, 1.286, 18.911], [1.793, 9.215, 24.395], [8.788, 6.816, 17.064], [1.877, 8.915, 12.094], [3.545, 9.169, 22.44], [10.545, 2.67, 24.025], [10.561, 3.607, 20.338], [1.794, 5.334, 22.925], [1.794, 6.774, 24.449], [3.385, 10.038, 18.498], [10.483, 10.226, 18.786], [9.053, 0.94, 16.94], [5.704, 0.256, 11.092], [1.926, 6.493, 16.912], [10.412, 0.616, 14.687], [10.517, 3.218, 13.49], [10.582, 2.261, 18.757], [8.359, 10.356, 13.433], [4.417, 8.791, 12.387], [6.835, 7.258, 15.323], [3.02, 8.001, 13.442], [1.805, 0.962, 16.75], [7.094, 10.422, 18.81], [2.681, 2.336, 14.222], [5.398, 2.632, 20.501], [4.572, 0.597, 14.656], [10.0, 10.033, 16.187], [7.124, 2.494, 18.652], [1.798, 5.985, 18.881], [9.869, 9.227, 12.886], [8.373, 6.123, 15.282], [5.663, 2.083, 15.027], [1.515, 5.616, 15.331], [0.974, 2.298, 15.065]]}, "run_times": ["melt and quench of 2 cells with the learned potential PET-MAD, 64 runs (168 atoms): 2,189 to 7,628 s each on 4 vCPUs (AMD EPYC, Intel Xeon).", "r²SCAN relaxation, 128 runs (168 atoms): 124 to 956 s each on 16 vCPUs (AMD EPYC, Intel Xeon).", "HSE06 single point, 3 runs (168 atoms): 392 to 545 s each on 16 vCPUs (AMD EPYC)."]}